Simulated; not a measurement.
{"formula": "MoO(PO4)", "space_group": "Cc", "property": "band gap and magnetic moments under pressure", "method": {"name": "r²SCAN+U (U = 2.7 eV on Mo), from cells of slightly less and more volume with the shape and atoms relaxed, at 0 K", "program": "dft", "known_error": "In our tests of r²SCAN on nine mostly stiff crystals without moments, the gap's dE/d ln V was on average 1.0 eV from the measured one and its dE/dP 7 meV per GPa, though a soft crystal's error per GPa can be many times that, and those tests say nothing of a magnet's slopes."}, "notes": ["The remaining notes are on the crystal's structure and ground state.", "The gap in r²SCAN+U may be too narrow, but a U on Mo or W can also open a gap in a crystal that is really a metal.", "r²SCAN+U can choose the wrong magnetic order, or give one to a crystal that really has none.", "A U can give moments to a compound with one d electron that really has none, as it does the metal SrVO₃, and VO₂, whose ions really pair."], "caution": "Some of these results are doubtful; see the notes after them.", "values": {"gap_slope_with_pressure_meV_per_GPa": -18.7, "gap_slope_with_log_volume_eV": 0.96, "least_direct_gap_slope_with_log_volume_eV": null, "log_moment_slope_with_log_volume": 0.05, "hydrostatic_bulk_modulus_GPa": 51.2}, "structure": {"cell": {"a": 7.456, "b": 7.125, "c": 7.38, "beta": 117.78}, "sites": [["Mo", "4a", 0, 0.2311, 0], ["P", "4a", 0.2071, 0.3667, 0.7092], ["O", "4a", 0.0513, 0.4933, 0.5417], ["O", "4a", 0.1019, 0.2342, 0.7935], ["O", "4a", 0.2131, 0.1681, 0.212], ["O", "4a", 0.3104, 0.2391, 0.6181], ["O", "4a", 0.3667, 0.4866, 0.8818]], "relaxed_in": "r²SCAN+U (U = 2.7 eV on Mo)", "starting_structure": "a calculated one from the Materials Project"}, "ground_state": {"method": "r²SCAN+U", "program": "dft", "energy_above_hull_meV_per_atom": 6, "band_gap_eV": 1.84, "magnetic_order": "antiferromagnetic"}, "notes_on_the_results": {"notes": ["With 2% less and more volume (steps of 0.02 in ln V), and the shape and atoms relaxed, in the same magnetic order, the pressure changes by +1.10 and −0.95 GPa, which is a bulk modulus of 51.2 GPa. Each 1% of volume changes a by 0.02%, b by 0.64% and c by 0.22%, and the angles too.", "The r²SCAN+U gap changes by −22 meV when squeezed and by +17 meV when stretched, so dE/d ln V is 0.96 eV and dE/dP is −18.7 meV per GPa.", "The least direct gap changes by −31 meV when squeezed and by +23 meV when stretched. Those make no single slope. The squeezed side alone gives a dE/d ln V of 1.57 eV and the stretched side 1.13, and neither counts as a result.", "The integral of the spin density's size, which is 0.17 μB per atom, changes by −0.11% when squeezed and by +0.09% when stretched, so d ln m/d ln V is 0.05.", "A slope of under 1 eV in the volume is within the method's error, so even its sign is unsure.", "The remaining notes are on the crystal's structure and ground state.", "The crystal lies 6 meV per atom above another structure of this formula, one from the Materials Project in space group P4/n."]}, "run_times": {"this_property": ["r²SCAN+U relaxation in a fixed cell, 7 runs (28 atoms, 120 k-points, spin-polarised): from 48 s (2 steps) to 91 s (5 steps) on 16 vCPUs (AMD EPYC), summing to 8.9 min.", "r²SCAN+U single point with band energies, 3 runs (28 atoms, 120 k-points, spin-polarised): from 52 s (bands at 56 k-points) to 64 s (bands at 62 k-points) on 16 vCPUs (AMD EPYC), summing to 3.0 min.", "Together these used 3.2 vCPU-hours."]}}